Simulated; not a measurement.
{"material": "amorphous Y₄₇Al₃₁Hf₂₂ oxide", "nominal_atomic_percent": {"Al": 11.88, "Hf": 8.43, "O": 61.69, "Y": 18.01}, "how_its_cells_were_made": "The learned potential PET-MAD-S 1.6 cooled 6 melts of about 100 atoms (starting temperature 4100 to 4500 K) at 90 to 99 K/ps, with its pressure corrected to DFT's, to 45% of their starting temperature, and then to 300 K in a few ps. VASP, in r²SCAN+rVV10 without spin, then relaxed each glass's atoms and volume at 0 K. Springs kept the hot anions from pairing. So fast a quench leaves more disorder than a real glass has, and the composition may really crystallise or unmix.", "cell": "Number 1 of 6. One cell's values scatter about the glass's.", "atoms_in_the_cell": {"Al": 12, "Hf": 8, "O": 61, "Y": 18}, "structure": {"method": "A learned potential's quench, last relaxed in r²SCAN+rVV10 by our DFT code.", "cubic_cell_side_angstrom": 10.856, "positions_angstrom": {"Al": [[10.83, 5.02, 5.75], [0.83, 7.39, 7.38], [3.48, 2.77, 5.18], [2.65, 2.73, 8.08], [2.85, 8.49, 5.68], [9.86, 9.69, 8.04], [3.94, 2.95, 2.22], [1.99, 7.08, 9.95], [3.71, 0.11, 4.01], [9.67, 10.62, 3.38], [3.31, 0.56, 0.77], [10.66, 7.82, 4.6]], "Hf": [[6.67, 2.01, 4.09], [10.7, 9.6, 0.12], [5.11, 7.3, 4.1], [6.5, 4.7, 1.76], [7.17, 5.43, 9.43], [5.68, 2.02, 9.56], [6.2, 10.67, 1.84], [8.12, 1.27, 7.51]], "O": [[1.08, 8.31, 5.84], [2.83, 2.36, 1.0], [8.3, 5.25, 7.69], [7.61, 1.0, 5.6], [4.33, 9.93, 1.34], [7.94, 0.15, 3.01], [4.06, 3.15, 9.01], [6.29, 7.69, 5.85], [5.97, 5.65, 3.52], [5.59, 5.38, 8.11], [10.48, 1.27, 3.92], [8.58, 5.57, 2.31], [7.77, 3.51, 4.91], [0.05, 10.07, 2.22], [6.82, 9.07, 0.74], [6.84, 2.84, 7.92], [9.12, 9.95, 9.65], [2.25, 7.72, 8.34], [0.79, 5.83, 9.87], [6.39, 8.62, 3.24], [2.07, 1.09, 7.83], [4.54, 4.39, 1.45], [0.75, 5.69, 7.12], [3.77, 7.25, 2.5], [0.62, 9.84, 8.98], [9.26, 2.33, 8.99], [0.88, 7.41, 3.3], [9.76, 7.9, 0.77], [1.32, 3.22, 9.19], [10.11, 7.96, 7.81], [3.58, 6.86, 5.43], [10.13, 0.86, 0.4], [3.13, 3.51, 3.65], [4.2, 0.71, 10.07], [8.99, 4.83, 10.31], [9.38, 9.08, 4.31], [5.23, 2.85, 5.25], [7.52, 3.02, 2.38], [4.76, 8.8, 9.46], [2.66, 0.38, 2.58], [6.79, 0.94, 0.25], [0.51, 4.59, 4.17], [1.68, 5.12, 1.44], [5.2, 1.76, 2.41], [6.5, 0.51, 8.42], [10.35, 3.44, 6.41], [3.6, 6.37, 10.17], [10.28, 3.32, 1.56], [10.14, 0.49, 7.25], [2.5, 3.38, 6.47], [9.75, 6.45, 5.31], [6.58, 3.68, 10.6], [7.09, 7.4, 8.86], [3.76, 9.26, 6.92], [8.16, 9.64, 7.2], [3.35, 9.25, 4.21], [5.5, 0.11, 4.15], [6.61, 6.34, 0.56], [2.85, 1.15, 5.1], [1.65, 8.32, 0.26], [1.7, 0.12, 0.13]], "Y": [[6.97, 9.54, 9.46], [7.14, 9.76, 5.1], [0.71, 1.67, 5.9], [0.78, 1.53, 1.89], [2.31, 5.6, 3.35], [2.81, 4.34, 10.63], [2.14, 8.97, 2.33], [8.6, 2.5, 0.32], [8.25, 7.29, 6.93], [6.46, 4.29, 6.44], [9.38, 3.85, 3.5], [4.62, 7.32, 7.87], [10.49, 5.68, 0.92], [8.01, 7.66, 1.96], [2.94, 10.08, 8.79], [4.82, 7.79, 0.55], [0.31, 1.22, 9.27], [10.33, 4.43, 8.56]]}}, "density": {"method": "The volume that VASP's r²SCAN+rVV10 gave after the learned potential's quench.", "known_error": "It was 4% from the measured density (root mean square) in 45 oxide glasses and dense films.", "g_per_cm3": 5.62}, "thermal_conductivity": {"method": "Calculated by the harmonic theory of Allen and Feldman, in r²SCAN+rVV10 without spin, by our plane-wave PAW DFT code. That relaxed the cell's atoms again at its volume, to 0.003 eV/Å, and found its force constants by perturbation theory, at 500 eV and Γ. They were interpolated to 4×4×4 wavevectors, with the long-ranged forces of the Born charges. A mode's diffusivity sums its couplings to the others by the heat flux, and we gave that sum's delta function a Gaussian's standard deviation of 1.2 meV, which is four spacings of the lower half of the modes. The modes have Bose–Einstein statistics, and the structure is frozen at every temperature. Anharmonicity, the long free paths of sound waves, any electrons' heat and a film's interfaces are left out.", "known_error": "It usually reads low, and it failed its check on films. For about 55 bulk oxide glasses at room temperature, it gave a median 0.8 of the measured value, and 0.65 to 1.1 for eight in ten. About a quarter of those were measured as diffusivities, which we multiplied by our own heat capacities. For 19 oxide and nitride films the median was 0.8 too, but that range was 0.5 to 1.6, and it predicted the changes between one laboratory's films no better than assuming none. In–Zn and In–Ga–Zn oxides read 0.45 to 0.75, and no oxide of Hf or Zr could be checked. Other temperatures are nearly unchecked, and the cold values can be much lower still, as Si₃N₄'s was at 100 K.", "at_300_k_w_per_m_k": 0.865, "along_x_y_and_z_at_300_k_w_per_m_k": [0.822, 0.871, 0.902], "by_temperature_w_per_m_k": {"100 K": 0.421, "150 K": 0.593, "200 K": 0.716, "250 K": 0.803, "300 K": 0.865, "400 K": 0.942, "500 K": 0.984, "600 K": 1.01}}, "dielectric_response": {"method": "Perturbation theory in r²SCAN+rVV10 by our DFT code, on a shifted 2×2×2 mesh, with the ions' part from the harmonic modes at Γ. One soft mode can dominate that part in a cell.", "known_error": "These weren't themselves checked against measurements. In 356 oxide cells both constants were a median 2% above those of a method in VASP, whose static constant erred by about 25% against measured oxides. That one was 1.6 to 1.8 times too high for five of nine films with much La or Zr, and only 0.4 to 0.6 of the four highest measured constants, those of Nb₂O₅, SrTa₂O₆, LaLuO₃ and a bismuth borate.", "electronic_dielectric_constant": 3.69, "static_dielectric_constant": 17.6, "mean_born_charges_e": {"Al": 2.72, "Hf": 4.71, "O": -2.25, "Y": 3.72}}, "run_times": ["r²SCAN+rVV10 relaxation, perturbation theory with a field and Allen–Feldman sums in our DFT code (99 atoms): 579 s on 16 vCPUs (AMD EPYC)."]}